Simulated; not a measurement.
{"formula": "C13H9N5O2", "space_group": "P-1", "property": "orbital make-up of the electronic states", "method": {"name": "r²SCAN+rVV10, with Löwdin's projections of the states", "program": "our DFT code", "known_error": "In our tests on 61 crystals, our DFT code and VASP agreed within 0.05 eV on a centre and 1 point on a share nine times in ten, but another choice of orbitals often changes a share by 10 to 60% of itself, and typically moves a centre by 0.1 eV, or by 0.3 for an early metal's d and 0.7 for a metal's p."}, "notes": ["Our DFT code projects the states on free atoms' orbitals, made orthogonal by Löwdin's method, and our own script averages over energy, so counts and shares are approximate.", "A shell's centre is the mean energy of the middle 80% of its filled states, over all its element's atoms, and its marks are the means around their 10% and 90% points. Its count includes its share of the bonds, so a formally empty shell has one too.", "Energies are from the valence-band top, and states are counted down to −12 eV. A shell may have gaps between its marks, so its centre is a mean and needn't be a level. Weight in a distant band can pull a mark far out, and the centre too.", "The shares of the highest filled and the lowest empty state are means over any states that are degenerate with them. Those within 0.3 eV can differ, since a flatter band nearby can outweigh that state.", "The rest of the states lies in shells that aren't named, such as most elements' outer s, or in no orbital, as between the atoms.", "The remaining notes are on the crystal's structure and ground state.", "In a crystal of molecules, the gap in r²SCAN+rVV10 was typically 35 to 45% narrower than by G₀W₀ in our tests."], "caution": "Some of these results are doubtful; see the notes after them.", "structure": {"cell": {"a": 6.396, "b": 6.308, "c": 13.974, "alpha": 96.93, "beta": 91.27, "gamma": 98.9}, "sites": [["C", "2i", 0.0169, 0.2052, 0.4154], ["C", "2i", 0.0282, 0.2412, 0.2474], ["C", "2i", 0.1246, 0.1959, 0.3306], ["C", "2i", 0.173, 0.7019, 0.7537], ["C", "2i", 0.1853, 0.7387, 0.5849], ["C", "2i", 0.2245, 0.7287, 0.4074], ["C", "2i", 0.235, 0.724, 0.1055], ["C", "2i", 0.2797, 0.6897, 0.6688], ["C", "2i", 0.3872, 0.223, 0.8928], ["C", "2i", 0.388, 0.2259, 0.7937], ["C", "2i", 0.4036, 0.7458, 0.354], ["C", "2i", 0.4173, 0.7477, 0.2502], ["C", "2i", 0.4208, 0.7508, 0.0554], ["H", "2i", 0.0913, 0.1689, 0.4805], ["H", "2i", 0.059, 0.7099, 0.3864], ["H", "2i", 0.0826, 0.702, 0.067], ["H", "2i", 0.2436, 0.6653, 0.8195], ["H", "2i", 0.2401, 0.1993, 0.93], ["H", "2i", 0.2801, 0.1499, 0.3292], ["H", "2i", 0.2417, 0.2071, 0.7506], ["H", "2i", 0.4341, 0.6412, 0.6674], ["H", "2i", 0.4161, 0.7529, 0.9781], ["O", "2i", 0.0403, 0.2155, 0.0822], ["O", "2i", 0.3351, 0.2351, 0.1649], ["N", "2i", 0.1428, 0.2298, 0.1587], ["N", "2i", 0.2306, 0.7237, 0.2007], ["N", "2i", 0.2978, 0.7354, 0.4993], ["N", "2i", 0.4247, 0.2377, 0.5839], ["N", "2i", 0.4877, 0.2441, 0.4966]], "relaxed_in": "r²SCAN+rVV10", "starting_structure": "a measured one from the Crystallography Open Database"}, "values": {"filled_shells": {"C 2p": {"electrons_per_atom": 2.8, "centre_eV": -4.93, "lower_mark_eV": -9.8, "upper_mark_eV": -1.0}, "H 1s": {"electrons_per_atom": 0.7, "centre_eV": -6.01, "lower_mark_eV": -10.1, "upper_mark_eV": -3.3}, "O 2p": {"electrons_per_atom": 4.4, "centre_eV": -3.59, "lower_mark_eV": -8.3, "upper_mark_eV": -1.4}, "N 2p": {"electrons_per_atom": 2.9, "centre_eV": -4.76, "lower_mark_eV": -9.8, "upper_mark_eV": -0.8}}, "shares_within_0.3_eV_of_the_valence_band_top_percent": {"C 2p": 76, "N 2p": 20, "O 2p": 2, "the rest": 1}, "shares_within_0.3_eV_of_the_conduction_band_bottom_percent": {"O 2p": 38, "C 2p": 32, "N 2p": 27, "the rest": 3}, "shares_of_the_highest_filled_state_percent": {"C 2p": 78, "N 2p": 20, "O 2p": 1, "the rest": 1}, "shares_of_the_lowest_empty_state_percent": {"C 2p": 36, "O 2p": 34, "N 2p": 27, "the rest": 3}}, "ground_state": {"method": "r²SCAN+rVV10", "program": "our DFT code", "energy_above_hull_meV_per_atom": 373, "magnetic_order": "none"}, "notes_on_the_results": {"notes": ["What a shell has below the lowest energy that is counted, as in the 2s bands of N, O and F, is left out, so its count can be short. That limit may run through a band here, so the marks and centres of H 1s may depend on it.", "The remaining notes are on the crystal's structure and ground state.", "Its volume ends 6% smaller than in the measured structure from which it began. The calculation leaves out thermal and zero-point expansion."]}, "run_times": {"this_property": ["Our DFT code, r²SCAN+rVV10 single point with density of states (58 atoms, 48 k-points, 324-point k-mesh for the density of states): 2.1 min on 16 vCPUs (AMD EPYC)."]}}